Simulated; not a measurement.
{"formula": "Ag2GaAlO4", "space_group": "P-3m1", "property": "point defect", "of": {"defect": "Ag vacancy"}, "method": {"name": "r²SCAN supercell at one k-point, searched from several starting structures in PBEsol, corrected for its size, and set against HSE06's band edges", "program": "VASP 6.6.1, with our DFT code for the band edges and the permittivity, and pydefect 0.10.1 for the correction", "known_error": "This sort of defect wasn't checked systematically, but donors' levels deeper than 0.1 eV were 0.4 eV from measured ones on average, and anion vacancies' 0.6 eV; formation energies were 0.5 eV off for Schottky and Frenkel pairs, nearly all in halides, and a like calculation of neutral oxygen vacancies was 0.8 eV off."}, "notes": ["Charges from +1 to −1 were calculated, in a supercell of 96 atoms whose images lie 10.2 Å apart. There, at one mean-value k-point, away from Γ, VASP relaxed seven defect structures with PBEsol, and then, with r²SCAN, the best at each charge that the defect held. A relaxation stops, often at its first step in the second functional, once it is predicted to gain under 4 meV more in the first or 8 meV in the second, and that gain is counted. One that runs out of steps may have up to 50 meV left. The size correction (after Kumagai and Oba) uses a static permittivity of 8.2 to 11.4 by axis.", "The remaining notes are on the crystal's structure and ground state.", "r²SCAN puts Cu's and Ag's filled d levels too high, so such a compound's gap is typically 0.8 to 1.5 eV too narrow, and can close."], "caution": "Some of these results are doubtful; see the notes after them.", "values": {"host_band_gap_eV": 2.42, "stable_charges": [0, -1], "transition_levels": [{"charges": "0/-1", "above_valence_band_eV": 0.12, "below_conduction_band_eV": 2.3, "kind": "probably a shallow acceptor"}], "formation_energy_with_fermi_level_at_valence_band_top_eV": {"0": 2.16, "-1": 2.28}, "formation_energy_with_fermi_level_in_mid_gap_eV": 1.07, "growth_for_these_energies": {"chemical_potentials_from_elements_at_0_K_eV": {"Ag": 0.0}, "in_equilibrium_with": ["the phases into which the crystal would decompose, in its place", "elemental Ag", "solid AgAlO₂ from the Materials Project", "solid Al₂O₃ from the Materials Project"]}, "unpaired_electrons": {"0": 1, "-1": 0}}, "structure": {"cell": {"a": 2.931, "c": 12.349}, "sites": [["Ag", "2d", "1/3", "2/3", 0.253], ["Ga", "1a", 0, 0, 0], ["Al", "1b", 0, 0, 0.5], ["O", "2d", "1/3", "2/3", 0.0827], ["O", "2d", "1/3", "2/3", 0.4238]], "relaxed_in": "r²SCAN", "starting_structure": "a calculated one from the Open Quantum Materials Database"}, "ground_state": {"method": "r²SCAN", "program": "our DFT code", "energy_above_hull_meV_per_atom": 8, "magnetic_order": "none"}, "notes_on_the_results": {"notes": ["Aligned by the mean electrostatic potential, HSE06's valence-band top lies 0.69 eV below r²SCAN's, and its conduction-band bottom 0.24 eV above r²SCAN's, whose gap is 1.49 eV with the supercell's settings. Unless it is said below, a deep level stays put while those edges move, so its depth changes by that edge's shift.", "At a charge of 0 the hole has a wide orbital made of the band's own states, so that hole's energy is counted from the valence-band top, and moves with it from r²SCAN to HSE06.", "At a charge of −1, its 2 nearest O (at first 2.11 Å away) move by under 0.05 Å on average. At a charge of 0, with one unpaired electron, its 2 nearest O (at first 2.11 Å away) move by under 0.05 Å on average.", "By these energies the crystal can't form from O₂ at 1000 K and 1 bar (−1.10 eV for O), so, of the growths that its competing phases allow, the one that needs the least of that gas is taken, whether or not it is the best. These energies put the crystal 8 meV per atom above its competing phases of other formulas, which is within the functional's error, so it is taken as level with them, which narrows the chemical potentials' range or fixes them.", "With the Fermi level at the valence-band top, the formation energy is 2.32 eV at a charge of +1. By these runs that charge is never stable, and in a larger cell the defect may not keep it.", "With the Fermi level less than 0.14 eV below the conduction-band bottom its energy is below zero, so it would form until it had pushed the Fermi level back.", "The level (0/−1) is probably shallow, since nearly all of its depth is the correction for the cell's size. HSE06 often makes so wide a gap too narrow, by a few tenths of an eV or, in the widest, by over 2 eV, so levels may lie further from one edge or both than is given, and one just inside the true gap may be missed. The edges' error also passes into the formation energies of charged states, and of those with a shallow or localised carrier."]}, "run_times": {"this_property": ["Our DFT code, r²SCAN single point (8 atoms, 128 k-points): 5 s on 4 vCPUs (AMD EPYC).", "Our DFT code, HSE06 single point with band energies (8 atoms, 225 k-points, bands at 3 k-points): 62 s on 16 vCPUs (AMD EPYC).", "Our DFT code, r²SCAN single point with band energies (8 atoms, 225 k-points, bands at 4 k-points): 7 s on 4 vCPUs (AMD EPYC).", "Our DFT code, r²SCAN DFPT Γ-point phonons, permittivity and Born charges with their ground state (8 atoms, 225 k-points, further k-points of its own for the field's response): 18 s on 16 vCPUs (AMD EPYC).", "pydefect, finite-size charge corrections, 11 runs: 2 to 4 s each on 4 vCPUs, summing to 28 s.", "Its runs, timed or not, include those on the perfect crystal, and any on an element, but not those behind its hull of competing phases."]}}